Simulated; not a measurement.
{"step": "CH2CCH(CH2)O* + O* → CH2CH(O)CCH* + OH*", "face": "Rh(100)", "about": "Part of a network of reactions for the thermal atomic layer deposition of Rh on itself. The slab was cut from the crystal at rev-vdW-DF2's lattice (a = 3.811 Å), and is 7.6 Å thick, with its lowest 60% of atoms held. In rev-vdW-DF2 its surface energy is 14% above that of the lowest face that was tried, (111). In rev-vdW-DF2's tests of this slab with Cl, CO and an adatom, a finer k-mesh than the energies' moved an energy of adsorption by up to 0.01 eV (0.6%), a wider cell (where the site was the same) by 0.007 eV (0.4%), and more held layers by 0.02 eV (1.1%), where the percentages are of those energies' mean size.", "method": "Plane-wave PAW DFT in our DFT code. rev-vdW-DF2 made the structures and vibrations, from starts that learned potentials proposed, and r²SCAN+rVV10, optB88-vdW and RPBE are single points on those structures. optB88-vdW is close kin to rev-vdW-DF2, so their agreement shows little, and RPBE has no dispersion, so it binds large fragments too weakly. A star marks what is adsorbed. Each fragment is alone in its cell on a clean face, where a film that grows is crowded and rough. Energies are electronic, with no zero-point energy unless they say so. The slab is Rh80, with its lowest 48 atoms held, in a cell of 1.16 nm² by 25 Å, with a dipole correction. Its k-mesh is 2×2 shifted for structures and 3×3 for energies, which are extrapolated from a Gaussian smearing of 0.2 eV. Each energy had a search for lower electronic states. rev-vdW-DF2's also tested for a magnet, and the other methods have spin only where it found one. Wavenumbers are with the slab held still, so by the reduced mass the stretch of a bond to one of its atoms is too low, by up to about half where that atom is much the lighter. Reactants and products are each at their lowest found, and apart, from runs that aren't among those timed here. Atoms count as bonded within 1.22 times the sum of their covalent radii plus 0.1 Å, and hollows of different stacking aren't told apart.", "search": "The learned potential PET-MAD began 18 scans and 40 guesses with the bonds half made, and refined the lowest, which it also tried at 24 other places. Another learned potential climbed from 32 copies of the lowest tops. DFT tried 4 of the lowest paths, and a lower one may exist. Moves between sites and conformers are taken to be faster than the step. One calculator jumped between all these structures, which is the likely cause of any warning on its trajectory's energy.", "known_errors": ["Against 15 barriers of small molecules on Ru, Rh, Ir and NiAl, derived from measurements (three are those of functionals that match molecular beams, one of them RPBE), the mean absolute error was 0.41 eV (46% of the mean size) in rev-vdW-DF2, 0.50 (55%) in r²SCAN+rVV10, 0.35 (39%) in optB88-vdW and 0.16 (18%) in RPBE. On average rev-vdW-DF2 put the 7 from the gas 0.56 eV (77%) too low, the 5 splittings on the surface 0.29 eV (31%) too low and the 3 recombinations 0.28 eV (22%) too high. In rev-vdW-DF2, 29 differences between them of over 0.2 eV (0.87 on average) were 58% off, and 86% had the right sign. So rev-vdW-DF2 missed our pass mark (0.2 eV and 25%, with differences under 50% off and 85% right in sign). RPBE met it. Trends between faces are barely tested. No measured case had a halogen, a precursor or a large ligand, or was on Mo or a silicide.", "A random 162 steps were searched again on PET-MAD alone, about three times as hard and from another seed. In rev-vdW-DF2 its top was over 0.1 eV lower (about 14% of a typical barrier) in 24, and that much higher in 11. Only 10 of the lower ones were converged saddles that lead to the products, and those were at most 0.5 eV lower.", "As a test of the program alone, VASP made r²SCAN+rVV10 single points on the same structures for 1099 steps of smaller fragments without spin. Its barriers differed from our DFT code's by a mean 0.004 eV (0.6% of their mean size), and by at most 0.03."], "outcome": "The top is a saddle that was converged on DFT's forces, with a negative curvature along its mode. DFT relaxations from its two sides gave the structures before and after it. Those could stop at 0.05 eV/Å, so either may be a shelf and no true minimum.", "top_above_the_reactants_eV": {"rev-vdW-DF2": 1.09, "r²SCAN+rVV10": 1.17, "optB88-vdW": 1.12, "RPBE": 1.09, "range": "0.08 eV, 7% of their mean size (0.08 eV without RPBE)"}, "reaction_energy_eV": {"rev-vdW-DF2": -0.4, "r²SCAN+rVV10": -0.39, "optB88-vdW": -0.39, "RPBE": -0.47, "range": "0.08 eV, 19% of their mean size (0.01 eV without RPBE)", "signs": "agree"}, "rates": {"about": "By transition-state theory, at kT/h over the highest in free energy of the top and the two sides, with no tunnelling, diffusion or count of equivalent paths. Where two fragments meet, a constant is per site, and is to be multiplied by both coverages. The adsorbate's atoms vibrate harmonically on a rigid slab, with imaginary modes and those under 50 cm⁻¹ raised to that, which understates the entropy of what is loosely bound.", "°C": [200, 300, 400], "forward": {"rev-vdW-DF2_zero_point_change_to_the_top_eV": -0.11, "rev-vdW-DF2_prefactor_over_the_top_at_300_°C_per_s": "3.7e+12", "log10_rate_constant_per_s": {"rev-vdW-DF2": [2.1, 4.0, 5.3], "r²SCAN+rVV10": [1.3, 3.3, 4.7], "optB88-vdW": [1.8, 3.7, 5.0], "RPBE": [2.2, 4.0, 5.3], "range": [0.9, 0.7, 0.6], "range_without_RPBE": [0.8, 0.7, 0.6]}}, "backward": {"rev-vdW-DF2_zero_point_change_to_the_top_eV": -0.13, "rev-vdW-DF2_prefactor_over_the_top_at_300_°C_per_s": "4.1e+12", "log10_rate_constant_per_s": {"rev-vdW-DF2": [-1.9, 0.6, 2.4], "r²SCAN+rVV10": [-2.6, 0.0, 1.9], "optB88-vdW": [-2.1, 0.4, 2.3], "RPBE": [-2.6, 0.0, 1.9], "range": [0.7, 0.6, 0.5], "range_without_RPBE": [0.7, 0.6, 0.5]}}}, "in_rev-vdW-DF2": {"apart": {"CH2CCH(CH2)O*": "C to 2 Rh (×2); H to 1 Rh; C to 1 Rh; O to 2 Rh", "O*": "O to 4 Rh", "CH2CH(O)CCH*": "C to 2 Rh (×2); C to 1 Rh; O to 2 Rh", "OH*": "O to 2 Rh"}, "along_the_path": {"before": {"eV_against_the_top_on_the_structures_mesh": -1.0, "parting_C1–H2_Å": 1.1, "forming_H2–O11_Å": 2.48, "bonded": "C to 1 Rh (×2); C to 2 Rh; O to 2 Rh; O to 4 Rh"}, "top": {"eV_against_the_top_on_the_structures_mesh": 0.0, "parting_C1–H2_Å": 1.36, "forming_H2–O11_Å": 1.27, "bonded": "C to 2 Rh (×2); C to 1 Rh; O to 2 Rh (×2)"}, "after": {"eV_against_the_top_on_the_structures_mesh": -1.03, "parting_C1–H2_Å": 3.34, "forming_H2–O11_Å": 0.98, "bonded": "C to 2 Rh (×2); C to 1 Rh; O to 2 Rh; O to 3 Rh"}}, "at_the_top": {"bonds_to_the_slab_Å": {"C1–Rh(s)": [2.23, 2.23], "C4–Rh(s)": [2.03, 2.04], "C7–Rh(s)": [2.11], "O10–Rh(s)": [2.05, 2.1], "O11–Rh(s)": [2.01, 2.12]}, "own_bonds_Å": {"C1–H2": 1.36, "C1–C4": 1.41, "C4–C5": 1.51, "C5–C7": 1.52, "C5–O10": 1.46}, "bader_charge_e": -1.42, "bader_charges_e": {"C1": -0.32, "C4": -0.22, "C5": 0.45, "C7": -0.14, "O10": -0.87, "O11": -0.85}, "work_function_eV": {"clean": 5.37, "with_it": 4.94}, "d_band_centre_of_the_bonded_atoms_when_clean_eV": -1.69, "largest_move_of_a_slab_atom_Å": 0.22, "wavenumbers_cm-1": "1510i 134 178 240 273 278 344 367 411 430 444 454 521 560 611 648 773 821 856 961 1024 1036 1058 1107 1199 1212 1254 1347 1367 2868 2924 2986 2988", "structure_Å": "C1 0.00 0.00 1.79; H2 1.18 0.69 1.89; H3 -0.08 -0.74 2.60; C4 -1.05 0.91 1.55; C5 -2.34 1.22 2.28; H6 -2.18 1.45 3.35; C7 -3.42 0.17 2.09; H8 -3.12 -0.79 2.55; H9 -4.37 0.51 2.55; O10 -2.70 2.48 1.63; O11 2.23 1.17 1.38; Rh(s) -1.28 -0.43 0.02; Rh(s) 1.45 -0.37 0.14; Rh(s) -1.18 2.42 0.20; Rh(s) -3.92 -0.29 0.09; Rh(s) -4.02 2.40 0.06; Rh(s) 1.48 2.46 0.03"}}, "run_times": ["a search for a fragment's poses with the learned potential PET-MAD (90 atoms): 816 s on 16 vCPUs (Intel Xeon).", "a search for a step's saddles with the learned potential PET-MAD (91 atoms): 1,895 s on 16 vCPUs (AMD EPYC).", "rev-vdW-DF2 search for a saddle and its ends in our DFT code, with the learned potential PET-MAD choosing the steps, 2 runs (91 atoms): 1,326 to 2,528 s each on 16 vCPUs (AMD EPYC, Intel Xeon).", "rev-vdW-DF2 relaxation of a slab in our DFT code (80 atoms): 67 s on 16 vCPUs (Intel Xeon).", "rev-vdW-DF2 single point on a slab in our DFT code, with a search for lower electronic states, 3 runs (80 to 91 atoms): 36 to 509 s each on 16 vCPUs (AMD EPYC).", "r²SCAN+rVV10 single point on a slab in our DFT code, with a search for lower electronic states, 2 runs (80 to 91 atoms): 157 to 536 s each on 16 vCPUs (AMD EPYC, Intel Xeon).", "optB88-vdW single point on a slab in our DFT code, with a search for lower electronic states, 2 runs (80 to 91 atoms): 75 to 129 s each on 16 vCPUs (AMD EPYC, Intel Xeon).", "RPBE single point on a slab in our DFT code, with a search for lower electronic states, 2 runs (80 to 91 atoms): 59 to 153 s each on 16 vCPUs (AMD EPYC, Intel Xeon).", "searches for saddles and their ends with a learned potential, and not DFT (91 atoms): 18 s on one shared H100.", "rev-vdW-DF2 force constants of an adsorbate by finite differences in our DFT code, 2 runs (91 atoms): 810 to 1,063 s each on 16 vCPUs (AMD EPYC, Intel Xeon)."]}